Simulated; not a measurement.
{"film": "amorphous In–Ga oxide (In:Ga = 1:5)", "defect": "one F in place of an O", "series": "F atoms in place of O in amorphous In–Ga oxide (In:Ga = 1:5), from site to site", "method": "Plane-wave PAW DFT in our DFT code, at the one k-point (¼, ¼, ¼) and at the film's own fixed lattice. r²SCAN found the structures, with the middle of a smooth cutoff at 330 eV in the searches and then at 540 eV. HSE06, DD-PBE0 and HISS are single points at those structures, at 510 eV. DD-PBE0 has 1/ε∞ = 0.298 of exact exchange, by the film's calculated ε∞, and HISS is a double range-separated hybrid. An even number of electrons was relaxed without spin, and then tested for a lower magnetic state in r²SCAN, but not in the hybrids. \"HSE06, relaxed\" is no single point, but has each structure converged again in HSE06. At each charge DFT relaxed starting structures about the site. Where a first round of those gave a form of the wanted sort, with an even number of electrons, a learned potential proposed more. The lowest form of that sort was taken, which needn't be the lowest in the cell. Where hops were searched, it then settled, step by step, into any lower minimum that it reaches with its charge kept, either over less than 0.2 eV or, if that minimum is no hop away, by a way no higher than its lowest hop. The film wasn't annealed about it. At +1 it's the ion F⁻ at the chosen O's site, or within 2.5 Å of it. At −1, r²SCAN searched for a form that traps two further electrons on metals, of which one lies within 4.2 Å of that site or of the ion. Where there is none, or the level (+1/−1) lies over the conduction edge, it's a shallow donor as far as this search shows, and any such trap is at most metastable. Its starts had the ion at or beside its site, so that form and level are for an ion that has had no time to diffuse away. Parting into a neutral vacancy and a distant ion is often lower, and is estimated apart, where both were calculated. That adds the vacancy's formation energy to that of the added ion that is its cell's lowest in r²SCAN, with no interaction or barrier. Charge 0 wasn't searched, since all three traps of one electron that we tested gave it to the band in a larger cell. A formation energy has the Fermi level at the same method's conduction edge, counts F from ½F₂ and O from ½O₂ at rest, and has Kumagai and Oba's correction for a charge's images. A level (q/q′) is the Fermi level at which those charges' lowest forms tie. Unless they say otherwise, levels are counted from the same method's conduction edge in the perfect cell, with its atoms at rest, so a positive one is in the band. The valence edge is that cell's highest filled level, and a level under it means that the holes would rather be in the band. Two charges' forms may lie at different places, and what is calculated from both then includes the energy of that move. The edges are from a 2×2×2 mesh through Γ. Electrons that spread over more than a quarter of the atoms are the band's, and give no value. Atoms' charges and spins, lengths and harmonic wavenumbers are r²SCAN's, the last with all but the defect's own atoms held. A free energy adds the ideal gases, those atoms' modes and an O₂'s spin states, less the chosen O's three modes for each O of the film that those atoms include or replace, and no other change in the film's vibrations or edges. To see whether the glass itself had relaxed, each of r²SCAN's forms was undone and relaxed, which can miss a gain. A form one hop away wasn't, and may include one. It's the end of a hop that was recorded, and others may end lower. In, Ga and Zn count as bonded to O, F or N within 2.65, 2.35 and 2.5 Å, and to Cl within 0.35 more. Two anions are bonded within 2.1 Å, or 2.3 with Cl. A metal's count of O leaves out an added O₂. Its bond to O is broken or made if it passes that length by 0.15 Å on both sides. Coordinates are in Å from the middle of the defect's anions, or from the O that has most of a lone hole, as are a form's distances to the chosen site and to other forms. The film's change leaves out any atom that is added or taken out, with its bonds.", "film's_making": "The film is modelled by 8 cubic, periodic and stoichiometric cells of 180 atoms, with no surface and no hydrogen of their own. A learned potential cooled each from a melt, at 10 K/ps from 1,900 to 700 K, at no pressure. r²SCAN relaxed the cells to zero pressure, though a cube keeps a shear stress of about 1 GPa, and aged them: it put a vacancy (neutral, and +2) or a proton at each O, or a hydride beside each metal atom, relaxed, undid that and relaxed again, and kept any form that was over 0.04 eV lower with no O–O or metal–metal bond. A wider search can still find lower ones. A sputtered or ALD film isn't made so, and its structure may differ.", "known_errors": "At 30 sites of ten such defects in three compositions, r²SCAN's search was repeated with up to twice the starts and other random shakes. Of their 55 forms, 51 kept their energy within 0.05 eV. The other four differed by 0.3 to 0.5 eV (20 to 35% of r²SCAN's mean gap), two each way, so a search can miss a lower form. The two that fell were among the five traps beside F or Cl, so the level (+1/−1) may well be too high, there by 0.15 eV. In cells four times as large, relaxed again in r²SCAN at the lower cutoff and with no new search, 55 formation energies moved by 0.13 eV, and 39 levels by 0.12 (root mean squares; both about 9% of that gap). Those of charged added O, of two holes and of two trapped electrons moved by up to 0.5. At the same structures, 16 r²SCAN levels differed in VASP by 0.04 eV, and 47 formation energies by 0.08 (root mean squares; 3 and 6% of that gap). From each method's conduction edge, 27 two-electron levels of added O, and of N, F or Cl in an O's place, lay on average 0.60 eV higher in r²SCAN than in the RPA with G₀W₀'s edge, and 0.42 higher in HSE06 (20 and 14% of G₀W₀'s gap). DD-PBE0's and HISS's differed from the RPA's by 2 and 4% of it (root mean squares).", "lab_check": "No energy or level of this defect in an amorphous film was compared with a measurement, so those and their trends with composition are unchecked. In crystals, the enthalpies of making ZnF₂ and GaF₃ from their metals' oxides and F₂, with O₂ given off, were compared with measured ones, at 298 K and with r²SCAN's harmonic modes. HSE06's were 2.5% off (0.05 eV for each F; a root mean square), within our bar of 0.2 eV, r²SCAN's and DD-PBE0's 3%, and HISS's 6%. In crystalline In₂O₃ and ZnO, r²SCAN's search found no form that traps further electrons. That agrees with measured films of In₂O₃ and (Mg,Zn)O, in which F is a shallow donor, though most of their F gives no carrier. HSE06's gap of amorphous InGaZnO₄ is 21% under measured ones, and DD-PBE0's and HISS's are 8 to 9% over.", "cell": {"atoms": "In12 Ga60 O108", "side_Å": 12.97, "film's_density_g/cm³": 5.5}, "site": "cell 1, site 81 (InGa3), an O that was chosen at random, apart from its cell's others", "that_O_in_the_perfect_film": {"its_metals_(and_how_many_O_each_has)": "Ga at 1.91 Å (4 O), Ga at 2.06 Å (5 O), Ga at 2.07 Å (5 O), In at 2.33 Å (6 O)", "Bader_charge_e": -1.33, "electron's_potential_energy_over_the_mean_at_O_eV": -0.27, "atoms_within_3.5_Å_of_it_xyz": "O 0.00 0.00 0.00; Ga -1.52 -1.14 0.08; Ga 0.45 1.36 1.49; Ga 0.37 1.29 -1.58; In 1.61 -1.55 -0.66; O 0.69 2.48 -0.08; O 1.94 0.30 -1.77; O -0.44 -2.62 -0.24; O -1.30 1.90 1.68; O -0.83 0.41 -2.79; O 0.73 0.19 2.90; O -2.18 -1.00 1.83; O -2.65 -0.76 -1.35; O 1.94 -2.52 1.14"}, "cell's_gap_eV": {"r²SCAN": 2.09, "HSE06": 3.2, "DD-PBE0": 4.38, "HISS": 4.18, "HSE06, relaxed": 3.23}, "calculated_static_permittivity_in_the_correction": 11.8, "charges": [{"charge": "+1", "starting_structures": "21", "it_is": "a fluoride ion", "its_anions": [{"atom": "F", "its_metals_(and_how_many_O_each_has)": "Ga at 1.98 Å (4 O), In at 2.18 Å (5 O)", "Bader_charge_e": -0.8}], "from_the_chosen_site_Å": 0.51, "film's_change": {"furthest_move": "Ga by 0.99 Å", "move_over_0.5_Å": "1 Ga", "bonds_broken": "1 Ga–O", "bonds_made": "1 Ga–O"}, "atoms_within_3.5_Å_xyz": "F 0.00 0.00 0.00; Ga 0.13 1.52 1.26; In 1.25 -1.50 -0.98; Ga 0.06 1.51 -2.00; O 0.29 2.52 -0.42; O 1.52 0.37 -2.10; O -0.90 -2.52 -0.54; O 0.35 0.35 2.70; O -1.67 1.90 1.28; O 1.60 -2.49 0.80; Ga -2.59 -1.77 -0.20; O -1.19 0.50 -2.99; O -2.74 -1.01 1.49; Ga -0.83 -1.03 3.11; O 3.09 -0.34 1.52", "its_own_atoms'_wavenumbers_cm⁻¹": [415, 257, 179], "formation_energy_eV": {"r²SCAN": -0.83, "HSE06": -0.62, "DD-PBE0": -0.16, "HISS": -0.33, "HSE06, relaxed": -0.59}, "of_which_the_images'_correction_in_r²SCAN_eV": 0.1, "to_add_for_a_free_energy_eV": {"against": "1 bar of F₂ and 0.2 bar of O₂", "100 °C": -0.07}}, {"charge": "−1", "starting_structures": "47, of which 26 shared their charge with a band, or had no bond to hold it", "it_is": "a fluoride ion, with two electrons trapped near it", "its_anions": [{"atom": "F", "its_metals_(and_how_many_O_each_has)": "Ga at 1.94 Å (4 O)", "Bader_charge_e": -0.82}], "trapped_electrons": {"of_the_highest_filled_level": "In with 4 O has 22% (and gains 0.57 e), Ga with 4 O has 19% (and gains 0.52 e)", "closest_of_those_metals": "In–Ga at 2.79 Å, against 3.79 in the perfect film"}, "from_the_chosen_site_Å": 1.12, "film's_change": {"furthest_move": "Ga by 0.83 Å", "move_over_0.5_Å": "1 Ga and 1 In", "bonds_broken": "1 In–O and 2 Ga–O", "bonds_made": "1 Ga–O"}, "atoms_within_3.5_Å_xyz": "F 0.00 0.00 0.00; Ga 1.13 0.96 -1.25; O -1.80 -1.32 -1.16; Ga -1.23 -2.14 0.47; Ga 1.57 0.69 1.92; O 0.03 0.09 -2.59; O 1.59 2.03 0.35; O -0.18 1.35 2.26; Ga -1.75 0.49 -1.95; O -0.99 2.19 -1.31; In -0.51 2.71 0.72; In 2.44 -1.48 0.40; O 0.49 -2.84 0.25; O 2.64 -0.10 -1.34; O -1.46 -1.55 2.21; Ga -1.70 0.28 2.77; O -2.94 0.61 1.29", "its_own_atoms'_wavenumbers_cm⁻¹": [362, 310, 168], "trapped_electrons'_Kohn–Sham_level_from_the_conduction_edge_eV": {"r²SCAN": -0.52, "HSE06": -1.12, "DD-PBE0": -2.13, "HISS": -1.63, "HSE06, relaxed": -1.24}, "formation_energy_eV": {"r²SCAN": 0.9, "HSE06": 0.7, "DD-PBE0": 0.25, "HISS": 0.54, "HSE06, relaxed": 0.66}, "of_which_the_images'_correction_in_r²SCAN_eV": 0.11, "to_add_for_a_free_energy_eV": {"against": "1 bar of F₂ and 0.2 bar of O₂", "100 °C": -0.07}}], "between_the_charges'_forms_in_r²SCAN_Å": {"+1 and −1": 1.6}, "levels_from_the_conduction_edge_eV": {"(+1/−1)": {"r²SCAN": 0.86, "HSE06": 0.66, "DD-PBE0": 0.21, "HISS": 0.43, "HSE06, relaxed": 0.63}}, "stablest_of_these_charges_at_the_conduction_edge,_before_any_hop": {"r²SCAN": "+1", "HSE06": "+1", "DD-PBE0": "+1", "HISS": "+1", "HSE06, relaxed": "+1"}, "those_methods_agree_on_it": true, "formation_energy_of_this_site's_bare_vacancy,_before_any_settling_elsewhere,_by_charge_eV": {"+2": {"r²SCAN": 3.86, "HSE06": 4.09, "DD-PBE0": 5.17, "HISS": 5.21, "HSE06, relaxed": 4.12}, "0": {"r²SCAN": 4.0, "HSE06": 3.76, "DD-PBE0": 3.84, "HISS": 4.08, "HSE06, relaxed": 3.76}}, "energy_of_filling_it_from_½F₂,_with_electrons_at_the_conduction_edge_eV": {"from charge 0 to +1": {"r²SCAN": -4.83, "HSE06": -4.39, "DD-PBE0": -4.0, "HISS": -4.41, "HSE06, relaxed": -4.35}, "from charge +2 to +1": {"r²SCAN": -4.69, "HSE06": -4.71, "DD-PBE0": -5.33, "HISS": -5.54, "HSE06, relaxed": -4.71}}, "if_it_parts_into_that_vacancy_and_a_distant_ion": {"added_ions_compared_in_this_cell": 2, "formation_energy_of_the_lowest_at_−1_eV": {"r²SCAN": -3.3, "HSE06": -3.24, "DD-PBE0": -3.82, "HISS": -3.91, "HSE06, relaxed": -3.27}, "its_sum_with_the_neutral_vacancy's_eV": {"r²SCAN": 0.7, "HSE06": 0.52, "DD-PBE0": 0.02, "HISS": 0.18, "HSE06, relaxed": 0.49}, "that_sum_over_the_searched_form_at_−1_eV": {"r²SCAN": -0.2, "HSE06": -0.18, "DD-PBE0": -0.23, "HISS": -0.36, "HSE06, relaxed": -0.17}, "level_(+1/−1)_with_that_sum,_from_the_conduction_edge_eV": {"r²SCAN": 0.76, "HSE06": 0.57, "DD-PBE0": 0.09, "HISS": 0.25, "HSE06, relaxed": 0.54}}, "notes": ["At charge −1, in r²SCAN, the highest filled level lies within 0.55 eV of the conduction edge, so in a larger cell the band may take its electrons.", "In r²SCAN, HSE06, DD-PBE0, HISS and relaxed HSE06 it's a shallow donor here, unless the ion can leave its site behind, and this form at −1 is at most metastable."], "note_on_the_runs": "A run of rough relaxations has up to four, with the time of all and the steps of the longest.", "run_times": ["rough r²SCAN relaxations of a search, in our DFT code, 29 runs (180 atoms): 90 to 6,251 s each on 4 vCPUs (AMD EPYC, Intel Xeon).", "relaxations with a learned potential, and not DFT (180 atoms): 7 s on one shared H100.", "r²SCAN relaxation and single point, in our DFT code, 2 runs (180 atoms): 364 to 650 s each on 8 vCPUs (AMD EPYC, Intel Xeon).", "single points in HSE06, DD-PBE0, HISS, with the search for lower states, in our DFT code, 2 runs (180 atoms): 41 to 52 s each on one H100.", "HSE06 relaxation and single point, in our DFT code, 2 runs (180 atoms): 22 to 23 s each on one H100.", "r²SCAN force constants by finite differences, in our DFT code, 3 runs (180 atoms): 388 to 437 s each on 8 vCPUs (Intel Xeon).", "the molecule F₂ in each method, with its modes, in our DFT code (2 atoms): 280 s on 8 vCPUs (Intel Xeon).", "the molecule O₂ in each method, in our DFT code (2 atoms): 52 s on one H200.", "rough r²SCAN relaxations of a search, in our DFT code (180 atoms): 7 s on one H200.", "r²SCAN relaxation and single point, in our DFT code (180 atoms): 11 s on one H200.", "single points in HSE06, DD-PBE0, HISS, with the search for lower states, in our DFT code (180 atoms): 41 s on one H200.", "HSE06 relaxation and single point, in our DFT code (180 atoms): 24 s on one H200.", "single points in r²SCAN, HSE06, DD-PBE0, HISS, with the search for lower states, in our DFT code (180 atoms): 135 s on one H200.", "single points in HSE06, with the search for lower states, in our DFT code (180 atoms): 35 s on one H200."]}